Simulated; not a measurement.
{"series": "Al in place of Si at the grain boundaries of MoSi2 (C11b)", "what_changes": "the boundary", "about": "These values are gathered from the members' own records, and the series may have further members that aren't given here. A pair of members is compared in the methods that have both. The methods disagree on it if two put it in opposite orders, each by more than any stated margin, and it's otherwise too close to tell if one is within that margin. Signs are counted likewise. A percentage is null where the mean size is within the margin. Agreement between methods doesn't show that they're right.", "quantities": [{"quantity": "segregation energy, in eV: the guest's lowest form at the boundary less its lowest in the bulk, so negative where it's bound", "methods_and_checks": [{"for": ["(103)[010] symmetric tilt boundary", "(211) twin boundary", "(114)[1-10] symmetric tilt boundary"], "about": "r²SCAN relaxations, from a learned potential's search, with the other methods as single points on those structures, scaled to their own lattices. They're at 0 K, with one guest in a small periodic cell. A guest is kept to its named sort of site, in the bulk too, though it may prefer another. In our tests on 6 cases in conducting compounds, twice the area moved the lowest segregation energy by 0.03 eV on average (3% of the mean size, and at most 0.05 eV), and the change in the work of separation by 0.02 eV on average (2% of the mean size, and at most 0.03 eV). Harder searches on other potentials found a form over 0.05 eV lower, in the bulk or at the boundary, in 1 of 20 random cases, and on the faces in 1 of 20. The wider cells were of NiAl, RuAl and TiN, the searches were in those, ZrN and TaN, and neither had a silicide or an antisite. The perfect crystal's energy, from which a segregation energy counts, is corrected to a cell of 432 sites, by a method's own change there, or else by that of r²SCAN (or RPBE, for RPBE+D4). In MoSi2 and WSi2 a defect's energy can converge slowly with the cell's size. So a weak binding's sign may differ at a lower coverage. Too few measurements could be compared to pass or fail our segregation energies in conducting compounds. Against the only one, a loosely measured free energy in NiAl, r²SCAN bound the guest too strongly, by 438% of the measured size."}, {"for": ["(112)[1-10] symmetric tilt boundary"], "about": "r²SCAN relaxations, from a learned potential's search, with the other methods as single points on those structures, scaled to their own lattices. They're at 0 K, with one guest in a small periodic cell. A guest is kept to its named sort of site, in the bulk too, though it may prefer another. In our tests on 6 cases in conducting compounds, twice the area moved the lowest segregation energy by 0.03 eV on average (3% of the mean size, and at most 0.05 eV), and the change in the work of separation by 0.02 eV on average (2% of the mean size, and at most 0.03 eV). Harder searches on other potentials found a form over 0.05 eV lower, in the bulk or at the boundary, in 1 of 20 random cases, and on the faces in 1 of 20. The wider cells were of NiAl, RuAl and TiN, the searches were in those, ZrN and TaN, and neither had a silicide or an antisite. In MoSi2 and WSi2 a defect's energy can converge slowly with the cell's size. So a weak binding's sign may differ at a lower coverage. For Si sites at this twin the two cells' errors mostly cancel, so the perfect crystal's usual cell is kept. Too few measurements could be compared to pass or fail our segregation energies in conducting compounds. Against the only one, a loosely measured free energy in NiAl, r²SCAN bound the guest too strongly, by 438% of the measured size."}], "members": [{"member": "(103)[010] symmetric tilt boundary", "r²SCAN": -0.42, "PBEsol": -0.4, "RPBE": -0.36}, {"member": "(211) twin boundary", "r²SCAN": -0.62, "PBEsol": -0.59, "RPBE": -0.55}, {"member": "(112)[1-10] symmetric tilt boundary", "r²SCAN": -0.1, "PBEsol": -0.1, "RPBE": -0.09}, {"member": "(114)[1-10] symmetric tilt boundary", "r²SCAN": -0.03, "PBEsol": -0.11, "RPBE": -0.08}], "agreement": {"margin": 0.05, "all methods": {"on_each_member's_sign": {"agree": 3, "disagree": 0, "too_close_to_tell": 1}, "on_each_pair's_order": {"agree": 5, "disagree": 0, "too_close_to_tell": 1}}, "PBEsol against r²SCAN": {"on_each_member's_sign": {"agree": 3, "disagree": 0, "too_close_to_tell": 1}, "on_each_pair's_order": {"agree": 5, "disagree": 0, "too_close_to_tell": 1}, "mean_difference": -0.0075, "mean_absolute_difference_as_percent_of_the_mean_size": 11.1, "mean_absolute_difference_in_changes_between_members_as_percent_of_their_mean_size": 16.7}, "RPBE against r²SCAN": {"on_each_member's_sign": {"agree": 3, "disagree": 0, "too_close_to_tell": 1}, "on_each_pair's_order": {"agree": 5, "disagree": 0, "too_close_to_tell": 1}, "mean_difference": 0.0225, "mean_absolute_difference_as_percent_of_the_mean_size": 16.2, "mean_absolute_difference_in_changes_between_members_as_percent_of_their_mean_size": 19.6}}}, {"quantity": "change in the ideal work of separation, in eV for each guest, when the boundary is parted into two free faces, with the guest in its lowest form on or just under either face", "methods_and_checks": ["r²SCAN relaxations, from a learned potential's search, with the other methods as single points on those structures, scaled to their own lattices. They're at 0 K, with one guest in a small periodic cell. A guest is kept to its named sort of site, in the bulk too, though it may prefer another. In our tests on 6 cases in conducting compounds, twice the area moved the lowest segregation energy by 0.03 eV on average (3% of the mean size, and at most 0.05 eV), and the change in the work of separation by 0.02 eV on average (2% of the mean size, and at most 0.03 eV). Harder searches on other potentials found a form over 0.05 eV lower, in the bulk or at the boundary, in 1 of 20 random cases, and on the faces in 1 of 20. The wider cells were of NiAl, RuAl and TiN, the searches were in those, ZrN and TaN, and neither had a silicide or an antisite. Too few measurements could be compared to pass or fail our changes to cohesion in conducting compounds. r²SCAN had the right sign for 0 of 2 guests that mechanical tests find to strengthen NiAl's boundaries, or for 2 of 2 with the guest left where the cut finds it. No other compound was checked."], "members": [{"member": "(103)[010] symmetric tilt boundary", "r²SCAN": 0.43, "PBEsol": 0.36, "RPBE": 0.4}, {"member": "(211) twin boundary", "r²SCAN": 0.66, "PBEsol": 0.57, "RPBE": 0.58}, {"member": "(112)[1-10] symmetric tilt boundary", "r²SCAN": 0.28, "PBEsol": 0.24, "RPBE": 0.23}, {"member": "(114)[1-10] symmetric tilt boundary", "note": "In r²SCAN, on the faces, the cell without the guest is magnetic, which may be an artefact. So its faces are metastable, and the value of a guest that disturbs them is unsure by up to about 0.4 eV.", "r²SCAN": -0.02, "PBEsol": -0.09, "RPBE": 0.0}], "agreement": {"margin": 0.05, "all methods": {"on_each_member's_sign": {"agree": 3, "disagree": 0, "too_close_to_tell": 1}, "on_each_pair's_order": {"agree": 6, "disagree": 0}}, "PBEsol against r²SCAN": {"on_each_member's_sign": {"agree": 3, "disagree": 0, "too_close_to_tell": 1}, "on_each_pair's_order": {"agree": 6, "disagree": 0}, "mean_difference": -0.0675, "mean_absolute_difference_as_percent_of_the_mean_size": 19.4, "mean_absolute_difference_in_changes_between_members_as_percent_of_their_mean_size": 6.8}, "RPBE against r²SCAN": {"on_each_member's_sign": {"agree": 3, "disagree": 0, "too_close_to_tell": 1}, "on_each_pair's_order": {"agree": 6, "disagree": 0}, "mean_difference": -0.035, "mean_absolute_difference_as_percent_of_the_mean_size": 12.9, "mean_absolute_difference_in_changes_between_members_as_percent_of_their_mean_size": 14.6}}}]}